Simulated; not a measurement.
{"formula": "La3YCu2", "space_group": "Pmc2_1", "property": "relaxed structure and formation energy", "method": {"name": "r²SCAN", "program": "dft", "known_error": "On alloys and other crystals with few anions or none in our tests, it missed measured formation enthalpies by 0.05 eV per atom and volumes by 1.5% on average. Its competing phases and elements may have used any of our builds. Put on one zero, their energies agreed within 0.13 meV per atom in nine of ten, but about one magnetic run in fifty ended in another state."}, "notes": ["The hull is built from a list of measured and predicted phases of these elements, in the same method. Most of those were relaxed by a learned potential and then loosely by DFT, which in a few left the potential's cell as it was.", "In our tests the cohesive energies of 22 transition metals missed by 0.4 eV per atom on average, and a compound carries its elements' errors in proportion.", "The states at the Fermi level are averaged over about 0.1 eV.", "A label such as La1 counts that element's sites, in the structure's order.", "The formation energy is relative to double hcp La, hcp Y (ferromagnetic in r²SCAN, unlike the real metal; the moments lower that metal by about 40 meV per Y atom) and fcc Cu.", "Our list of phases has no other structure of this formula, so none was compared."], "structure": {"cell": {"a": 5.062, "b": 9.162, "c": 7.096}, "sites": [["La", "2a", 0, 0.0856, 0], ["La", "2a", 0, 0.3427, 0.3613], ["La", "2b", 0.5, 0.1577, 0.6425], ["Y", "2b", 0.5, 0.4234, 0.0087], ["Cu", "2a", 0, 0.3549, 0.7745], ["Cu", "2b", 0.5, 0.16, 0.234]], "relaxed_in": "r²SCAN", "before_relaxation": {"source": "a calculated one from the Alexandria database", "space_group": "Pmc2_1", "cell": {"a": 5.067, "b": 9.151, "c": 7.129}, "sites": [["La", "2a", 0, 0.0828, 0], ["La", "2a", 0, 0.3406, 0.3574], ["La", "2b", 0.5, 0.1599, 0.6464], ["Y", "2b", 0.5, 0.4263, 0.0097], ["Cu", "2a", 0, 0.3539, 0.7718], ["Cu", "2b", 0.5, 0.1601, 0.2348]]}}, "values": {"formation_energy_eV_per_atom": -0.116, "energy_above_hull_meV_per_atom": 23, "cohesive_energy_eV_per_atom": 4.07, "band_gap_eV": 0.0, "states_at_fermi_level_per_eV_per_atom": 0.85, "unenhanced_sommerfeld_coefficient_mJ_per_K2_per_mol_of_atoms": 2.01, "density_g_per_cm3": 6.39, "volume_Å3_per_atom": 27.42, "magnetic_order": "none", "dimensions_of_bonding": 3, "is_polar": true, "nearest_neighbours_Å": {"La–Cu": 2.84, "Y–Cu": 2.89}, "neighbours": {"La1": "3 Cu (1 at 2.94 and 2 at 3.10 Å) and 7 La at 3.48 to 3.88 Å [2 more Cu at 3.88 Å]", "La2": "4 Cu (1 at 2.84, 1 at 2.93 and 2 at 3.17 Å), 4 Y (2 at 3.48 and 2 at 3.63 Å) and 3 La (1 at 3.48 and 2 at 3.64 Å)", "La3": "4 Cu (1 at 2.90, 1 at 2.98 and 2 at 3.25 Å), 6 La (2 at 3.52 and 4 at 3.64 Å) and 1 Y at 3.56 Å", "Y": "5 Cu (1 at 2.89, 2 at 3.09 and 2 at 3.75 Å) and 5 La (2 at 3.48, 1 at 3.56 and 2 at 3.63 Å)", "Cu1": "5 La at 2.84 to 3.25 Å and 4 Y (2 at 3.09 and 2 at 3.75 Å)", "Cu2": "1 Y at 2.89 Å and 6 La at 2.90 to 3.17 Å"}, "shortest_distances_of_other_pairs_Å": {"Y–Y": 3.82}, "energy_above_that_mixture_meV_per_atom": 23}, "notes_on_the_results": {"notes": ["DFT reaches this structure both by itself and after a learned potential has taken the relaxation's first steps. No distortion of lower symmetry was looked for, except any that an order of spins or orbitals brings, so the crystal may be unstable against one.", "No lower state came from starting with parallel or opposed spins."]}, "run_times": {"relaxation_and_ground_state": ["The learned potential PET-MAD, first guess at the structure, which DFT may not use (12 atoms): 9 s on 4 vCPUs (Intel Xeon).", "r²SCAN single point, 10 runs (12 atoms): from 26 s (96 k-points, light settings) to 1.9 min (96 k-points, spin-polarised, light settings) on 4 vCPUs (Intel Xeon), summing to 14 min.", "r²SCAN single point, 4 runs (12 atoms): from 25 s (96 k-points, spin-polarised, light settings) to 33 s (280 k-points) on 16 vCPUs (Intel Xeon), summing to 2.0 min.", "r²SCAN relaxation (12 atoms, 120 k-points, 7 steps): 37 s on 16 vCPUs (Intel Xeon).", "r²SCAN relaxation (12 atoms, 54 k-points, 5 steps): 56 s on 4 vCPUs (Intel Xeon).", "r²SCAN single point with band energies (12 atoms, 144 k-points, bands at 150 k-points): 42 s on 16 vCPUs (Intel Xeon).", "Together these used 1.9 vCPU-hours."]}}